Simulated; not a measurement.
{"formula": "BaAg2SbAs", "space_group": "P4/nmm", "property": "Bader charges", "method": {"name": "r²SCAN+rVV10, with Bader's analysis of the density", "program": "our DFT code", "known_error": "In our tests on over 100 crystals, our DFT code's and VASP's mean charges of an element differed by 0.01 e in the median, and by about 0.3 e at most, in perchlorates, where our DFT code's match a calculation with all the electrons."}, "notes": ["A Bader charge is not an oxidation state: in a salt it's usually smaller, and in an alloy it also counts how the atoms share the space.", "Our own script averages the atoms' charges, and gives any maximum of the density on a bond between two like atoms of a non-metal or metalloid to those atoms.", "Electrons between the atoms, as in an electride, count as an atom's unless the density has a maximum there.", "The values leave out spin–orbit coupling."], "values": {"mean_charges_e": {"Ba": 1.32, "Ag": -0.14, "Sb": -0.54, "As": -0.5}, "mean_basin_volumes_Å3": {"Ba": 26.8, "Ag": 21.4, "Sb": 31.1, "As": 24.0}}, "structure": {"origin_choice": 2, "cell": {"a": 4.767, "c": 10.98}, "sites": [["Ba", "2c", 0.25, 0.25, 0.264], ["Ag", "2a", 0.75, 0.25, 0], ["Ag", "2c", 0.25, 0.25, 0.609], ["Sb", "2c", 0.25, 0.25, 0.8609], ["As", "2b", 0.75, 0.25, 0.5]], "relaxed_in": "r²SCAN+rVV10", "starting_structure": "a calculated one from the Open Quantum Materials Database"}, "ground_state": {"method": "r²SCAN+rVV10", "program": "our DFT code", "energy_above_hull_meV_per_atom": 21, "magnetic_order": "none"}, "run_times": {"this_property": ["Our DFT code, r²SCAN+rVV10 single point with Bader charges (10 atoms, 384 k-points): 37 s on 4 vCPUs (AMD EPYC)."]}}